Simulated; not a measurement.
{"formula": "K2AgAuO4", "space_group": "Amm2", "property": "band gap", "method": {"name": "HSE06, without phonons or spin–orbit coupling, but for the values that name the coupling", "program": "dft", "known_error": "In our one test on a compound with trivalent Cu, Ag or Au, the mixed-valent AgO, HSE06's gap was a few tenths of an eV narrower than the measured one, though it often overstates other metals' gaps between d levels."}, "notes": ["The change that spin–orbit coupling makes to the gap is from HSE06 made self-consistent with it.", "Coordinates of k are in the reciprocal axes of the conventional cell."], "values": {"band_gap_eV": 2.3, "gap_type": "indirect", "valence_top_at": "Γ", "conduction_bottom_at": "zone-boundary point k = (0.5, 0, 1)", "least_direct_gap_eV": 2.75, "least_direct_gap_at": "zone-boundary point k = (0.5, 0, 1)", "band_gap_with_spin_orbit_eV": 2.25, "least_direct_gap_with_spin_orbit_eV": 2.61}, "structure": {"cell": {"a": 5.957, "b": 4.199, "c": 12.068}, "sites": [["K", "2a", 0, 0, 0], ["K", "2b", 0.5, 0, 0.4152], ["Ag", "2a", 0, 0, 0.7109], ["Au", "2b", 0.5, 0, 0.7051], ["O", "4c", 0.2428, 0, 0.597], ["O", "4c", 0.2544, 0, 0.8192]], "relaxed_in": "r²SCAN", "starting_structure": "a calculated one from the Open Quantum Materials Database"}, "ground_state": {"method": "r²SCAN", "program": "dft", "energy_above_hull_meV_per_atom": 12, "band_gap_eV": 1.03, "band_gap_with_spin_orbit_eV": 0.98, "magnetic_order": "none"}, "notes_on_the_results": {"notes": ["In hindsight, the test on AgO probably shows no error of HSE06's."]}, "run_times": {"this_property": ["HSE06 single point with band energies, 2 runs (8 atoms): 10 s (36 k-points, bands at 1 k-point) and 29 s (135 k-points, bands at 8 k-points) on 16 vCPUs (AMD EPYC).", "HSE06+SOC single point with band energies (8 atoms, 36 k-points, bands at 1 k-point): 51 s on 16 vCPUs (AMD EPYC).", "Together these used 24 vCPU-minutes."]}}